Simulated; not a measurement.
{"formula": "WRu3", "space_group": "P-6m2", "property": "a calculation that gave no result", "of": {"calculation": "a search for hops corrected by DFT", "settings": {"ion": "Ru", "by": "interstitial", "directions": 1}}, "method": {"name": "a search for hops corrected by DFT, for the crystal as relaxed in r²SCAN", "program": "UPET 0.3.1, and the DFT code"}, "caution": "The crystal's structure or ground state is in some doubt; see the notes after the results.", "structure": {"cell": {"a": 2.737, "c": 8.707}, "sites": [["W", "1a", 0, 0, 0], ["Ru", "1b", 0, 0, 0.5], ["Ru", "2h", "1/3", "2/3", 0.2563]], "relaxed_in": "r²SCAN", "starting_structure": "an ordered model of a disordered alloy, made by putting other elements into a structure from the Materials Project or the Crystallography Open Database and relaxing it with the learned potential PET-OMat"}, "ground_state": {"method": "r²SCAN", "program": "dft", "energy_above_hull_meV_per_atom": 131, "magnetic_order": "none"}, "notes_on_the_results": {"notes": ["No barrier is given for interstitial Ru, since DFT didn't settle the saddle in 10 steps from the learned potential's structure. The search ran in the learned potential PET-MAD, in a supercell of 48 atoms that repeats every 8.7 Å, with the crystal's lattice held. The interstitial is neutral, since the crystal is a metal. As the potential relaxes it in this supercell, without DFT, the interstitial can rest in several forms. Form A is at (0.00, 0.00, 0.10), with 1 W at 2.28 Å and 3 Ru at 2.39 Å (1 atom of W has moved 1.4 Å). Form B, which is 1.28 eV higher, is a pair of Ru atoms 2.19 Å apart that share one Ru1 site. Form C, which is 1.36 eV higher, is a pair of Ru atoms 2.21 Å apart that share one Ru2 site. Form D, which is 1.53 eV higher, is at (0.28, 0.14, 0.33), with 4 Ru at 2.18 to 2.48 Å, 3 more Ru at 2.63 to 2.66 Å and 1 W at 2.84 Å. In r²SCAN, form A is the lowest, and form B is 1.53 eV higher. Energies are counted from the interstitial's lowest form, and the potential's values, in the same supercell, are in brackets. Those, and the lengths of the hops, come from structures that the potential relaxed and DFT didn't. The interstitial's hop calculated in r²SCAN is one from form B to form B, in which 3 atoms move together, by 1.30, 1.11 and 0.90 Å, with its saddle at 1.24 eV (1.33). DFT's steps broke off before they had settled the saddle at 1.24 eV, so that energy is only the last step's, and is no result. The potential's own energies, on structures that it relaxed and DFT didn't, give 1.33 eV in this supercell. DFT has no energy for the saddle that limits the path, and each figure that it has comes from a run that broke down, so it is no result. In the supercell the potential has 1.33 eV for the saddle that limits its own easiest path, and on the same structures, with no atom moved, a second potential, PET-OMat, has 1.58 eV.", "The remaining notes are on the crystal's structure and ground state.", "The crystal lies 131 meV per atom above another structure of this formula, one from the Materials Project in space group P6_3/mmc."]}, "run_times": {"this_calculation": ["The learned potential PET-MAD, relaxations and nudged elastic bands for an interstitial's hops (49 atoms, at least 9 paths, minima and saddles relaxed again with 289 atoms): 27 min on 16 vCPUs (Intel Xeon).", "The learned potential PET-MAD, finite-difference Hessian to precondition DFT's steps, 3 runs (49 atoms): 39 to 47 s each on 4 vCPUs (Intel Xeon), summing to 2.1 min.", "r²SCAN single point, 17 runs (49 atoms, 5×5×5 k-mesh): 45 s to 3.6 min each on 16 vCPUs, summing to 45 min.", "Together these used 20 vCPU-hours."]}}